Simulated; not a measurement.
{"series": "Ions by the loss of NH2 from InMe₃₋ₙ(NH2)ₙ, in the gas", "what_changes": "the number of Me ligands that NH2 replaces, n", "about": "These values are gathered from the members' own records, and the series may have further members that aren't given here. A pair of members is compared in the methods that have both. The methods disagree on it if two put it in opposite orders, each by more than any stated margin, and it's otherwise too close to tell if one is within that margin. Signs are counted likewise. A percentage is null where the mean size is within the margin. Agreement between methods doesn't show that they're right.", "quantities": [{"quantity": "the threshold at 0 K of dissociative attachment, with the electron on what is lost, in eV", "methods_and_checks": ["A threshold is the least energy that an electron has to bring for the parts at rest, with no barrier or resonance calculated, and a negative one means that the step gives out energy. Single points in PySCF, in a triple-zeta basis with diffuse functions (quadruple zeta for CCSD(T)), on ωB97X-D3(BJ) structures, with a shared spin–orbit shift and, unless the value is vertical, zero-point energy. A member may never have been made. Each ion has the lowest form that any start reached. Other isomers weren't searched for, and may lie lower. Thresholds of attachment aren't checked against measurements."], "members": [{"member": "e⁻ + InMe2(NH2) → InMe2 + NH2⁻", "ωB97M-V": 2.63, "PBE0-D3(BJ)": 2.6, "r²SCAN-D4": 2.51, "B2GP-PLYP-D3(BJ)": 2.6, "CCSD(T)": 2.59}, {"member": "e⁻ + InMe(NH2)2 → InMe(NH2) + NH2⁻", "ωB97M-V": 2.51, "PBE0-D3(BJ)": 2.47, "r²SCAN-D4": 2.36, "B2GP-PLYP-D3(BJ)": 2.46, "CCSD(T)": 2.46}, {"member": "e⁻ + In(NH2)3 → In(NH2)2 + NH2⁻", "ωB97M-V": 2.4, "PBE0-D3(BJ)": 2.35, "r²SCAN-D4": 2.22, "B2GP-PLYP-D3(BJ)": 2.36, "CCSD(T)": 2.37}], "agreement": {"margin": 0.05, "all methods": {"on_each_member's_sign": {"agree": 3, "disagree": 0}, "on_each_pair's_order": {"agree": 3, "disagree": 0}}, "PBE0-D3(BJ) against ωB97M-V": {"on_each_member's_sign": {"agree": 3, "disagree": 0}, "on_each_pair's_order": {"agree": 3, "disagree": 0}, "mean_difference": -0.04, "mean_absolute_difference_as_percent_of_the_mean_size": 1.6, "mean_absolute_difference_in_changes_between_members_as_percent_of_their_mean_size": 8.7}, "r²SCAN-D4 against ωB97M-V": {"on_each_member's_sign": {"agree": 3, "disagree": 0}, "on_each_pair's_order": {"agree": 3, "disagree": 0}, "mean_difference": -0.15, "mean_absolute_difference_as_percent_of_the_mean_size": 6.0, "mean_absolute_difference_in_changes_between_members_as_percent_of_their_mean_size": 26.1}, "B2GP-PLYP-D3(BJ) against ωB97M-V": {"on_each_member's_sign": {"agree": 3, "disagree": 0}, "on_each_pair's_order": {"agree": 3, "disagree": 0}, "mean_difference": -0.04, "mean_absolute_difference_as_percent_of_the_mean_size": 1.6, "mean_absolute_difference_in_changes_between_members_as_percent_of_their_mean_size": 8.7}, "CCSD(T) against ωB97M-V": {"on_each_member's_sign": {"agree": 3, "disagree": 0}, "on_each_pair's_order": {"agree": 3, "disagree": 0}, "mean_difference": -0.04, "mean_absolute_difference_as_percent_of_the_mean_size": 1.6, "mean_absolute_difference_in_changes_between_members_as_percent_of_their_mean_size": 8.7}}}, {"quantity": "the threshold at 0 K of dissociative ionisation, in eV", "methods_and_checks": ["A threshold is the least energy that an electron has to bring for the parts at rest, with no barrier or resonance calculated, and a negative one means that the step gives out energy. Single points in PySCF, in a triple-zeta basis with diffuse functions (quadruple zeta for CCSD(T)), on ωB97X-D3(BJ) structures, with a shared spin–orbit shift and, unless the value is vertical, zero-point energy. A member may never have been made. Each ion has the lowest form that any start reached. Other isomers weren't searched for, and may lie lower. The check that follows covers only the members that are marked as within it. On 16 measured thresholds of dissociative ionisation (of halomethanes, three hydrides and three carbonyls), ωB97M-V is off by a mean of 0.25 eV (2.1%), which passes the limit of 3% that was set beforehand, as do its trends."], "members": [{"member": "e⁻ + InMe2(NH2) → InMe2⁺ + NH2 + 2 e⁻", "ωB97M-V": 9.12, "PBE0-D3(BJ)": 8.95, "r²SCAN-D4": 8.94, "B2GP-PLYP-D3(BJ)": 9.03, "CCSD(T)": 9.17}, {"member": "e⁻ + InMe(NH2)2 → InMe(NH2)⁺ + NH2 + 2 e⁻", "ωB97M-V": 9.38, "PBE0-D3(BJ)": 9.22, "r²SCAN-D4": 9.2, "B2GP-PLYP-D3(BJ)": 9.31, "CCSD(T)": 9.44}, {"member": "e⁻ + In(NH2)3 → In(NH2)2⁺ + NH2 + 2 e⁻", "ωB97M-V": 9.71, "PBE0-D3(BJ)": 9.55, "r²SCAN-D4": 9.53, "B2GP-PLYP-D3(BJ)": 9.66, "CCSD(T)": 9.78}], "agreement": {"margin": 0.05, "all methods": {"on_each_member's_sign": {"agree": 3, "disagree": 0}, "on_each_pair's_order": {"agree": 3, "disagree": 0}}, "PBE0-D3(BJ) against ωB97M-V": {"on_each_member's_sign": {"agree": 3, "disagree": 0}, "on_each_pair's_order": {"agree": 3, "disagree": 0}, "mean_difference": -0.163, "mean_absolute_difference_as_percent_of_the_mean_size": 1.7, "mean_absolute_difference_in_changes_between_members_as_percent_of_their_mean_size": 1.7}, "r²SCAN-D4 against ωB97M-V": {"on_each_member's_sign": {"agree": 3, "disagree": 0}, "on_each_pair's_order": {"agree": 3, "disagree": 0}, "mean_difference": -0.18, "mean_absolute_difference_as_percent_of_the_mean_size": 1.9, "mean_absolute_difference_in_changes_between_members_as_percent_of_their_mean_size": 0.0}, "B2GP-PLYP-D3(BJ) against ωB97M-V": {"on_each_member's_sign": {"agree": 3, "disagree": 0}, "on_each_pair's_order": {"agree": 3, "disagree": 0}, "mean_difference": -0.07, "mean_absolute_difference_as_percent_of_the_mean_size": 0.7, "mean_absolute_difference_in_changes_between_members_as_percent_of_their_mean_size": 6.8}, "CCSD(T) against ωB97M-V": {"on_each_member's_sign": {"agree": 3, "disagree": 0}, "on_each_pair's_order": {"agree": 3, "disagree": 0}, "mean_difference": 0.06, "mean_absolute_difference_as_percent_of_the_mean_size": 0.6, "mean_absolute_difference_in_changes_between_members_as_percent_of_their_mean_size": 3.4}}}, {"quantity": "the threshold at 0 K of dissociative attachment, with the electron on what remains, in eV", "methods_and_checks": ["A threshold is the least energy that an electron has to bring for the parts at rest, with no barrier or resonance calculated, and a negative one means that the step gives out energy. Single points in PySCF, in a triple-zeta basis with diffuse functions (quadruple zeta for CCSD(T)), on ωB97X-D3(BJ) structures, with a shared spin–orbit shift and, unless the value is vertical, zero-point energy. A member may never have been made. Each ion has the lowest form that any start reached. Other isomers weren't searched for, and may lie lower. Thresholds of attachment aren't checked against measurements."], "members": [{"member": "e⁻ + InMe2(NH2) → InMe2⁻ + NH2", "ωB97M-V": 2.07, "PBE0-D3(BJ)": 1.98, "r²SCAN-D4": 1.88, "B2GP-PLYP-D3(BJ)": 2.01, "CCSD(T)": 1.99}, {"member": "e⁻ + InMe(NH2)2 → InMe(NH2)⁻ + NH2", "note": "InMe(NH2)⁻ keeps 1 imaginary mode, of up to 123i cm⁻¹, which pushing the atoms that way didn't remove.", "ωB97M-V": 1.69, "PBE0-D3(BJ)": 1.62, "r²SCAN-D4": 1.48, "B2GP-PLYP-D3(BJ)": 1.62, "CCSD(T)": 1.63}, {"member": "e⁻ + In(NH2)3 → In(NH2)2⁻ + NH2", "ωB97M-V": 1.27, "PBE0-D3(BJ)": 1.2, "r²SCAN-D4": 1.05, "B2GP-PLYP-D3(BJ)": 1.18, "CCSD(T)": 1.21}], "agreement": {"margin": 0.05, "all methods": {"on_each_member's_sign": {"agree": 3, "disagree": 0}, "on_each_pair's_order": {"agree": 3, "disagree": 0}}, "PBE0-D3(BJ) against ωB97M-V": {"on_each_member's_sign": {"agree": 3, "disagree": 0}, "on_each_pair's_order": {"agree": 3, "disagree": 0}, "mean_difference": -0.0767, "mean_absolute_difference_as_percent_of_the_mean_size": 4.6, "mean_absolute_difference_in_changes_between_members_as_percent_of_their_mean_size": 2.5}, "r²SCAN-D4 against ωB97M-V": {"on_each_member's_sign": {"agree": 3, "disagree": 0}, "on_each_pair's_order": {"agree": 3, "disagree": 0}, "mean_difference": -0.207, "mean_absolute_difference_as_percent_of_the_mean_size": 12.3, "mean_absolute_difference_in_changes_between_members_as_percent_of_their_mean_size": 3.8}, "B2GP-PLYP-D3(BJ) against ωB97M-V": {"on_each_member's_sign": {"agree": 3, "disagree": 0}, "on_each_pair's_order": {"agree": 3, "disagree": 0}, "mean_difference": -0.0733, "mean_absolute_difference_as_percent_of_the_mean_size": 4.4, "mean_absolute_difference_in_changes_between_members_as_percent_of_their_mean_size": 3.8}, "CCSD(T) against ωB97M-V": {"on_each_member's_sign": {"agree": 3, "disagree": 0}, "on_each_pair's_order": {"agree": 3, "disagree": 0}, "mean_difference": -0.0667, "mean_absolute_difference_as_percent_of_the_mean_size": 4.0, "mean_absolute_difference_in_changes_between_members_as_percent_of_their_mean_size": 2.5}}}]}